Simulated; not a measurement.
{"material": "Ba₀.₅Sr₀.₅TiO₃/NaNb₀.₇₅Sb₀.₂₅O₃ on PbGeO₃(001)", "family": "junctions of perovskite oxides", "design": {"substrate": "PbGeO3", "face": "001", "first": "Ba0.5Sr0.5TiO3", "second": "NaNb0.75Sb0.25O3"}, "junction": "Ba₀.₅Sr₀.₅TiO₃/NaNb₀.₇₅Sb₀.₂₅O₃ on PbGeO₃(001)", "structure": "perovskite", "substrate": "PbGeO₃", "face": "(001)", "method": {"program": "dft", "version": "0.2.0 for most permittivities and relaxations of superlattices", "settings": "PAW at 520 eV. Each layer is relaxed in r²SCAN as a strained bulk crystal. Its band edges are those of a dielectric-dependent hybrid, which is PBE0 with its share of exact exchange set once to the inverse of the layer's electronic permittivity in r²SCAN. r²SCAN adds the shifts from a finer k-mesh and from spin–orbit coupling. The potentials at the atoms of an r²SCAN superlattice line up the two layers, whose middles are held while the interfaces relax, and the barriers are the mean of its two interfaces'."}, "check_against_measurements": {"summary": "The barrier for holes was compared with five measured junctions (Schafranek et al., 2011; Treske et al., 2015; Baniecki et al., 2017; Kim et al., 2019; Hoffmann et al., 2026), which are too few for a verdict. Two of the five are photoemission values that their authors think 0.3 and 0.4 eV too small, and two more junctions were left out since laboratories disagree. Its mean error was 0.58 eV in a value, more than the measured values' mean size of 0.34 eV, and 0.43 eV in a change between two junctions, which beats predicting no change (0.73 eV) only through one of the five. Two barriers calculated as 1.1 eV were measured as 0.16 and 0.30 eV, and one calculated as −0.54 eV as 0.15 eV. HSE06, which hadn't been chosen beforehand, did better on the same five, with 0.37 eV in a value and 0.16 eV in a change. The barrier for electrons did worse than predicting no change, with a mean error of 1.2 eV on six junctions, whose values were derived from valence offsets and gaps, or from tunnelling fits that their authors call underestimates (Kim et al., 2017 and 2019; Cho et al., 2021). Alloys and the gaps are unchecked.", "properties": {"barrier for holes": {"bar": "missed, with too few cases, an error in a change of 0.43 eV, against a bar of 0.35 and 0.73 for predicting no change, and an error in a value of 0.58 eV, against a bar of 0.17", "least_change_taken_as_resolved": "0.75 eV"}}, "failed": {"barrier for electrons": "an error in a change of 0.83 eV, against a bar of 0.13 and 0.27 for predicting no change"}}, "warnings": "An alloy is one small ordered cell, the interfaces are undoped, and the atoms don't vibrate. Whether a layer could be grown, or would relax its strain, separate or take another structure, is untested. Each bulk layer keeps a centre of inversion, so a ferroelectric is calculated unpolarised. The superlattice's free planes can polarise. In five junctions with a titanate, barring their moves in the plane changed the r²SCAN line-up by up to 0.05 eV. Relaxed in the DFT code's r²SCAN, eleven alloys' lattice constants lay from 0.1% below to 0.8% above the interpolated ones, so an alloy's strains can be out by that much. Two B cations in equal amounts are in rock-salt order, whose gap may be far from a random alloy's. The layers share an AO plane at one interface and a BO₂ plane at the other, and the barriers are the mean of the two. Those planes leave no charge even where the cations' valences differ, so any electron gas is left out.", "definitions": "The barrier for electrons is the second layer's conduction edge less the first's, and that for holes is the first's valence edge less the second's. Of the four methods, the last is the result, and the only one that the check against measurements speaks of. The substrate only sets the lattice in the plane. Strain is positive under tension, against a lattice that in an alloy is interpolated linearly between calculated ones.", "barriers_from_the_first_layer_into_the_second_eV": {"r²SCAN": {"electrons": -0.046, "holes": 0.536}, "HSE06": {"electrons": -0.205, "holes": 0.557}, "dielectric-dependent hybrid": {"electrons": -0.068, "holes": 0.722}, "that hybrid with spin–orbit coupling": {"electrons": -0.061, "holes": 0.723}}, "calculated_alignment": "between straddling and staggered, as one barrier is under 0.1 eV", "layers": [{"material": "Ba₀.₅Sr₀.₅TiO₃", "is_an_ordered_model_of_an_alloy": true, "strains_along_the_cell_vectors_in_the_plane_percent": [-2.77, -2.77], "principal_strains_in_the_plane_percent": [-2.77, -2.77], "strain_along_the_growth_percent": 2.01, "mean_bonds_A": {"Ti–O": 1.952}, "mean_B_O_B_angles_degrees": {"in the plane": 178.3, "across the plane": 180.0}, "electronic_permittivity_r2scan": 5.79, "share_of_exact_exchange": 0.173, "orbitals_of_the_edges_r2scan": {"valence": {"O 2p": 0.999}, "conduction": {"Ti 3d": 1.0}}, "gap_eV": {"r²SCAN": 2.194, "HSE06": 3.279, "dielectric-dependent hybrid": 3.315, "that hybrid with spin–orbit coupling": 3.304}, "structure_before_relaxing_A": {"symbols": ["O", "O", "O", "O", "O", "O", "O", "O", "O", "O", "O", "O", "Ti", "Ti", "Ti", "Ti", "Ba", "Sr", "Ba", "Sr"], "cell": [[5.431, 0.0, 0.0], [0.0, 5.431, 0.0], [0.0, 0.0, 8.034517]], "positions": [[1.221975, 1.493525, -0.200858], [3.937475, 1.221975, 0.200858], [1.493525, 4.209025, -0.200858], [4.209025, 3.937475, 0.200858], [0.271557, 0.0, 2.008629], [2.443943, 2.7155, 2.008629], [1.221975, 1.493525, 4.218116], [3.937475, 1.221975, 3.816401], [1.493525, 4.209025, 4.218116], [4.209025, 3.937475, 3.816401], [-0.271557, 0.0, 6.025888], [2.987057, 2.7155, 6.025888], [0.0, 0.0, 0.0], [2.7155, 2.7155, 0.0], [0.0, 0.0, 4.017258], [2.7155, 2.7155, 4.017258], [2.7155, 0.0, 2.008629], [0.0, 2.7155, 2.008629], [2.7155, 0.0, 6.025888], [0.0, 2.7155, 6.025888]]}, "structure_after_relaxing_A": {"symbols": ["O", "O", "O", "O", "O", "O", "O", "O", "O", "O", "O", "O", "Ti", "Ti", "Ti", "Ti", "Ba", "Sr", "Ba", "Sr"], "cell": [[5.431, 0.0, 0.0], [0.0, 5.431, 0.0], [0.0, 0.0, 8.058428]], "positions": [[1.337458, 1.37805, 8.05848], [4.092836, 1.377342, -3.4e-05], [1.338164, 4.053658, 8.058462], [4.093542, 4.05295, -5.2e-05], [-8.1e-05, 8.4e-05, 2.014607], [2.715472, 2.715557, 2.014607], [1.337458, 1.37805, 4.029163], [4.092836, 1.377342, 4.029248], [1.338164, 4.053658, 4.02918], [4.093542, 4.05295, 4.029266], [5.431081, -8.4e-05, 6.043821], [2.715528, 2.715443, 6.043821], [-0.0, 0.0, 0.0], [2.7155, 2.7155, 0.0], [-0.0, 0.0, 4.029214], [2.7155, 2.7155, 4.029214], [2.71549, 3.6e-05, 2.014607], [-2.4e-05, 2.715508, 2.014607], [2.71551, -3.6e-05, 6.043821], [2.4e-05, 2.715492, 6.043821]]}}, {"material": "NaNb₀.₇₅Sb₀.₂₅O₃", "is_an_ordered_model_of_an_alloy": true, "strains_along_the_cell_vectors_in_the_plane_percent": [-0.8, -0.8], "principal_strains_in_the_plane_percent": [-0.8, -0.8], "strain_along_the_growth_percent": 0.53, "mean_bonds_A": {"Nb–O": 1.977, "Sb–O": 1.972}, "mean_B_O_B_angles_degrees": {"in the plane": 153.8, "across the plane": 157.7}, "electronic_permittivity_r2scan": 4.92, "share_of_exact_exchange": 0.203, "orbitals_of_the_edges_r2scan": {"valence": {"O 2p": 0.994}, "conduction": {"O 2p": 0.014, "Nb 4d": 0.985}}, "gap_eV": {"r²SCAN": 2.684, "HSE06": 3.632, "dielectric-dependent hybrid": 3.969, "that hybrid with spin–orbit coupling": 3.966}, "structure_before_relaxing_A": {"symbols": ["O", "O", "O", "O", "O", "O", "O", "O", "O", "O", "O", "O", "Nb", "Nb", "Nb", "Sb", "Na", "Na", "Na", "Na"], "cell": [[5.431, 0.0, 0.0], [0.0, 5.431, 0.0], [0.0, 0.0, 7.780578]], "positions": [[1.221975, 1.493525, -0.19451], [3.937475, 1.221975, 0.19451], [1.493525, 4.209025, -0.19451], [4.209025, 3.937475, 0.19451], [0.271556, 0.0, 1.945144], [2.443944, 2.7155, 1.945144], [1.221975, 1.493525, 4.084799], [3.937475, 1.221975, 3.695779], [1.493525, 4.209025, 4.084799], [4.209025, 3.937475, 3.695779], [-0.271556, 0.0, 5.835433], [2.987056, 2.7155, 5.835433], [0.0, 0.0, 0.0], [2.7155, 2.7155, 0.0], [0.0, 0.0, 3.890289], [2.7155, 2.7155, 3.890289], [2.7155, 0.0, 1.945144], [0.0, 2.7155, 1.945144], [2.7155, 0.0, 5.835433], [0.0, 2.7155, 5.835433]]}, "structure_after_relaxing_A": {"symbols": ["O", "O", "O", "O", "O", "O", "O", "O", "O", "O", "O", "O", "Nb", "Nb", "Nb", "Sb", "Na", "Na", "Na", "Na"], "cell": [[5.431, 0.0, 0.0], [0.0, 5.431, 0.0], [-0.001125, 0.00692, 7.784418]], "positions": [[1.096925, 1.622294, 7.52261], [3.813855, 1.102326, 0.268382], [1.616019, 4.335594, 7.516036], [4.332949, 3.815626, 0.261808], [0.365682, 0.081979, 1.946911], [2.332293, 2.810302, 1.949204], [1.118264, 1.601609, 4.177903], [3.828199, 1.125123, 3.604873], [1.601675, 4.312797, 4.179545], [4.311611, 3.836311, 3.606515], [5.064192, -0.075059, 5.837507], [3.097582, 2.627619, 5.835214], [0.0, -0.0, 0.0], [2.7155, 2.7155, 0.0], [-0.000563, 0.00346, 3.892209], [2.714937, 2.71896, 3.892209], [2.725724, -0.149303, 1.943264], [-0.016322, 2.563951, 1.941041], [2.704151, 0.156224, 5.841154], [0.015197, 2.873969, 5.843376]]}}], "superlattice": {"thicknesses_A": {"Ba₀.₅Sr₀.₅TiO₃": 22.2, "NaNb₀.₇₅Sb₀.₂₅O₃": 25.3}, "atoms_held": [1, 3, 6, 8, 11, 14, 17, 20, 23, 26, 29, 31, 34, 36, 39, 42, 45, 48, 51, 53, 56, 59, 63, 66, 70, 73, 76, 79, 82, 85, 89, 92, 95, 98, 102, 105, 108, 111, 115, 118], "structure_before_relaxing_A": {"symbols": ["O", "O", "O", "O", "O", "O", "O", "O", "O", "O", "O", "O", "O", "O", "O", "O", "O", "O", "O", "O", "O", "O", "O", "O", "O", "O", "O", "O", "O", "O", "O", "O", "O", "Ti", "Ti", "Ti", "Ti", "Ti", "Ti", "Ti", "Ti", "Ti", "Ti", "Ti", "Ba", "Ba", "Ba", "Sr", "Sr", "Sr", "Ba", "Ba", "Sr", "Sr", "Sr", "O", "O", "O", "O", "O", "O", "O", "O", "O", "O", "O", "O", "O", "O", "O", "O", "O", "O", "O", "O", "O", "O", "O", "O", "O", "O", "O", "O", "O", "O", "O", "O", "O", "O", "O", "O", "O", "O", "O", "Nb", "Nb", "Nb", "Nb", "Nb", "Nb", "Nb", "Nb", "Nb", "Nb", "Sb", "Sb", "Sb", "Na", "Na", "Na", "Na", "Na", "Na", "Na", "Na", "Na", "Na", "Na", "Na", "Na"], "cell": [[5.431, 0.0, 0.0], [0.0, 5.431, 0.0], [-0.003656, 0.02249, 47.460036]], "positions": [[1.337458, 1.37805, 5.2e-05], [1.337458, 1.37805, 8.05848], [1.337458, 1.37805, 16.116908], [4.092836, 1.377342, 8.058394], [4.092836, 1.377342, 16.116822], [1.338164, 4.053658, 3.4e-05], [1.338164, 4.053658, 8.058462], [1.338164, 4.053658, 16.11689], [4.093542, 4.05295, 8.058376], [4.093542, 4.05295, 16.116804], [-8.1e-05, 5.431084, 2.014607], [-8.1e-05, 5.431084, 10.073035], [-8.1e-05, 5.431084, 18.131463], [2.715472, 2.715557, 2.014607], [2.715472, 2.715557, 10.073035], [2.715472, 2.715557, 18.131463], [1.337458, 1.37805, 4.029163], [1.337458, 1.37805, 12.087591], [1.337458, 1.37805, 20.146019], [4.092836, 1.377342, 4.029248], [4.092836, 1.377342, 12.087676], [4.092836, 1.377342, 20.146104], [1.338164, 4.053658, 4.02918], [1.338164, 4.053658, 12.087608], [1.338164, 4.053658, 20.146036], [4.093542, 4.05295, 4.029266], [4.093542, 4.05295, 12.087694], [4.093542, 4.05295, 20.146122], [8.1e-05, 5.430916, 6.043821], [8.1e-05, 5.430916, 14.102249], [2.715528, 2.715443, 6.043821], [2.715528, 2.715443, 14.102249], [2.715528, 2.715443, 22.160677], [0.0, 0.0, -0.0], [0.0, 5.431, 8.058428], [0.0, 5.431, 16.116856], [2.7155, 2.7155, 8.058428], [2.7155, 2.7155, 16.116856], [0.0, 5.431, 4.029214], [0.0, 5.431, 12.087642], [0.0, 5.431, 20.14607], [2.7155, 2.7155, 4.029214], [2.7155, 2.7155, 12.087642], [2.7155, 2.7155, 20.14607], [2.71549, 5.431036, 2.014607], [2.71549, 5.431036, 10.073035], [2.71549, 5.431036, 18.131463], [-2.4e-05, 2.715508, 2.014607], [-2.4e-05, 2.715508, 10.073035], [-2.4e-05, 2.715508, 18.131463], [2.71551, 5.430964, 6.043821], [2.71551, 5.430964, 14.102249], [2.4e-05, 2.715492, 6.043821], [2.4e-05, 2.715492, 14.102249], [2.4e-05, 2.715492, 22.160677], [1.097769, 1.617104, 23.844974], [1.096644, 1.624024, 31.629392], [1.095519, 1.630944, 39.41381], [3.813574, 1.104056, 24.375164], [3.812449, 1.110976, 32.159582], [3.811324, 1.117896, 39.944], [3.813855, 1.102326, 0.268382], [1.616863, 4.330404, 23.8384], [1.615738, 4.337324, 31.622818], [1.614613, 4.344244, 39.407236], [4.332668, 3.817356, 24.36859], [4.331543, 3.824276, 32.153008], [4.330418, 3.831196, 39.937426], [4.332949, 3.815626, 0.261808], [0.365401, 0.083709, 26.053693], [0.364276, 0.090629, 33.838111], [0.363151, 0.097549, 41.622529], [2.332012, 2.812032, 26.055986], [2.330887, 2.818952, 33.840404], [2.329762, 2.825872, 41.624822], [1.117983, 1.603339, 28.284685], [1.116858, 1.610259, 36.069103], [1.115733, 1.617179, 43.853521], [3.827918, 1.126853, 27.711655], [3.826793, 1.133773, 35.496073], [3.825668, 1.140693, 43.280491], [1.601394, 4.314527, 28.286327], [1.600269, 4.321447, 36.070745], [1.599144, 4.328367, 43.855163], [4.31133, 3.838041, 27.713297], [4.310205, 3.844961, 35.497715], [4.30908, 3.851881, 43.282133], [5.065036, 5.350751, 22.159871], [5.063911, 5.357671, 29.944289], [5.062786, 5.364591, 37.728707], [5.061661, 5.371511, 45.513125], [3.097301, 2.629349, 29.941996], [3.096176, 2.636269, 37.726414], [3.095051, 2.643189, 45.510832], [-0.000281, 5.43273, 24.106782], [-0.001406, 5.43965, 31.8912], [-0.002531, 5.44657, 39.675618], [2.715219, 2.71723, 24.106782], [2.714094, 2.72415, 31.8912], [2.712969, 2.73107, 39.675618], [2.7155, 2.7155, 0.0], [-0.000844, 5.43619, 27.998991], [-0.001969, 5.44311, 35.783409], [-0.003094, 5.45003, 43.567827], [2.714656, 2.72069, 27.998991], [2.713531, 2.72761, 35.783409], [2.712406, 2.73453, 43.567827], [2.725443, 5.283427, 26.050046], [2.724318, 5.290347, 33.834464], [2.723193, 5.297267, 41.618882], [5.414397, 2.565681, 26.047823], [5.413272, 2.572601, 33.832241], [5.412147, 2.579521, 41.616659], [2.704995, 0.151034, 22.163518], [2.70387, 0.157954, 29.947936], [2.702745, 0.164874, 37.732354], [2.70162, 0.171794, 45.516772], [0.014916, 2.875699, 29.950158], [0.013791, 2.882619, 37.734576], [0.012666, 2.889539, 45.518994]]}, "structure_after_relaxing_A": {"symbols": ["O", "O", "O", "O", "O", "O", "O", "O", "O", "O", "O", "O", "O", "O", "O", "O", "O", "O", "O", "O", "O", "O", "O", "O", "O", "O", "O", "O", "O", "O", "O", "O", "O", "Ti", "Ti", "Ti", "Ti", "Ti", "Ti", "Ti", "Ti", "Ti", "Ti", "Ti", "Ba", "Ba", "Ba", "Sr", "Sr", "Sr", "Ba", "Ba", "Sr", "Sr", "Sr", "O", "O", "O", "O", "O", "O", "O", "O", "O", "O", "O", "O", "O", "O", "O", "O", "O", "O", "O", "O", "O", "O", "O", "O", "O", "O", "O", "O", "O", "O", "O", "O", "O", "O", "O", "O", "O", "O", "O", "Nb", "Nb", "Nb", "Nb", "Nb", "Nb", "Nb", "Nb", "Nb", "Nb", "Sb", "Sb", "Sb", "Na", "Na", "Na", "Na", "Na", "Na", "Na", "Na", "Na", "Na", "Na", "Na", "Na"], "cell": [[5.431, 0.0, 0.0], [0.0, 5.431, 0.0], [-0.003656, 0.02249, 47.460036]], "positions": [[1.219371, 1.509878, -0.067033], [1.337458, 1.37805, 8.05848], [1.331635, 1.381238, 16.104682], [4.092836, 1.377342, 8.058394], [4.087122, 1.375622, 16.132096], [1.547489, 4.267097, -0.162869], [1.338164, 4.053658, 8.058462], [1.33961, 4.056153, 16.093431], [4.093542, 4.05295, 8.058376], [4.093182, 4.047876, 16.122514], [0.063893, 5.428565, 2.084256], [-8.1e-05, 5.431084, 10.073035], [0.032595, 5.411096, 18.120884], [2.616573, 2.728538, 1.989813], [2.715472, 2.715557, 10.073035], [2.663897, 2.727269, 18.130032], [1.352819, 1.364983, 4.078959], [1.337458, 1.37805, 12.087591], [1.381456, 1.352955, 20.188013], [4.096493, 1.394852, 4.019217], [4.092836, 1.377342, 12.087676], [4.146935, 1.424011, 20.037056], [1.321906, 4.028389, 4.085295], [1.338164, 4.053658, 12.087608], [1.348355, 4.055005, 20.222462], [4.069532, 4.055969, 4.02454], [4.093542, 4.05295, 12.087694], [4.086811, 4.076396, 20.10675], [-0.012624, 5.43116, 6.075489], [8.1e-05, 5.430916, 14.102249], [2.730695, 2.712448, 6.048931], [2.715528, 2.715443, 14.102249], [2.854934, 2.622301, 22.151187], [-0.051567, 0.001985, -0.113805], [0.0, 5.431, 8.058428], [0.001782, 5.428684, 16.114259], [2.7155, 2.7155, 8.058428], [2.708308, 2.716082, 16.10305], [-0.000379, 5.41895, 3.993633], [0.0, 5.431, 12.087642], [-0.014802, 5.433229, 20.131472], [2.700063, 2.709007, 4.097077], [2.7155, 2.7155, 12.087642], [2.714503, 2.706962, 20.115242], [2.713512, 5.425325, 2.054604], [2.71549, 5.431036, 10.073035], [2.717107, 5.43159, 18.141363], [-0.016615, 2.681601, 2.092545], [-2.4e-05, 2.715508, 10.073035], [-0.007277, 2.716267, 18.106571], [2.714097, 5.428101, 6.058027], [2.71551, 5.430964, 14.102249], [-0.004329, 2.71083, 6.064342], [2.4e-05, 2.715492, 14.102249], [0.003873, 2.727135, 21.956518], [1.021114, 1.704691, 23.991072], [1.096644, 1.624024, 31.629392], [1.098909, 1.612075, 39.407306], [3.796755, 1.099513, 24.32604], [3.812449, 1.110976, 32.159582], [3.78959, 1.085328, 39.932332], [3.993498, 1.232736, 0.133917], [1.669066, 4.395087, 23.843527], [1.615738, 4.337324, 31.622818], [1.612568, 4.326414, 39.39513], [4.371503, 3.799096, 24.223298], [4.331543, 3.824276, 32.153008], [4.353869, 3.797881, 39.926054], [4.295792, 3.915355, 0.181324], [0.329032, 0.034176, 26.04916], [0.364276, 0.090629, 33.838111], [0.353301, 0.093955, 41.610832], [2.396023, 2.861515, 26.062176], [2.330887, 2.818952, 33.840404], [2.340133, 2.82781, 41.60514], [1.120551, 1.610377, 28.249609], [1.116858, 1.610259, 36.069103], [1.094006, 1.653464, 43.811477], [3.828759, 1.118293, 27.716301], [3.826793, 1.133773, 35.496073], [3.818822, 1.146869, 43.289207], [1.617486, 4.323899, 28.294371], [1.600269, 4.321447, 36.070745], [1.619499, 4.362592, 43.806326], [4.339052, 3.821789, 27.75389], [4.310205, 3.844961, 35.497715], [4.312254, 3.86179, 43.296507], [5.244476, 5.480405, 22.131101], [5.072122, 5.368906, 29.948201], [5.062786, 5.364591, 37.728707], [5.142578, 5.404802, 45.505924], [3.092808, 2.619274, 29.946135], [3.096176, 2.636269, 37.726414], [3.030461, 2.671614, 45.475703], [0.070356, 5.378303, 24.081882], [-0.001406, 5.43965, 31.8912], [-0.028071, 5.5261, 39.664198], [2.724028, 2.638483, 24.099156], [2.714094, 2.72415, 31.8912], [2.735005, 2.811841, 39.659786], [2.708137, 2.73956, -0.051248], [0.005847, 5.433205, 28.000058], [-0.001969, 5.44311, 35.783409], [0.001707, 5.458208, 43.547605], [2.726714, 2.723934, 28.002123], [2.713531, 2.72761, 35.783409], [2.704079, 2.745822, 43.536268], [2.736917, 5.273775, 26.04644], [2.724318, 5.290347, 33.834464], [2.698238, 5.339134, 41.627163], [5.433531, 2.573989, 26.051031], [5.413272, 2.572601, 33.832241], [5.432149, 2.61948, 41.629232], [2.758268, -0.00702, 21.907089], [2.712713, 0.1586, 29.952539], [2.702745, 0.164874, 37.732354], [2.702648, 0.140814, 45.53259], [0.01782, 2.871152, 29.942393], [0.013791, 2.882619, 37.734576], [-0.01066, 2.826724, 45.577786]]}}, "run_times": ["r²SCAN relaxation of a strained layer in the DFT code, 4 runs (20 atoms): 39 to 64 s each on 16 vCPUs (AMD EPYC, Intel Xeon).", "r²SCAN bands and permittivity of a strained layer in the DFT code, 2 runs (20 atoms): 109 to 152 s each on 16 vCPUs (Intel Xeon).", "r²SCAN, HSE06, dielectric-dependent hybrid and spin–orbit levels of a strained layer in the DFT code, 2 runs (20 atoms): 140 to 256 s each on 16 vCPUs (Intel Xeon).", "r²SCAN relaxation of the superlattice (120 atoms): 403 s on 16 vCPUs (Intel Xeon)."]}